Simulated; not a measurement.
{"formula": "K2Li2PuSe4", "space_group": "C2/m", "property": "refractive index and optical absorption", "method": {"name": "r²SCAN+rVV10 by independent particles, moved to HSE06's gap, without excitons, local fields, phonons or spin–orbit coupling", "program": "dft", "known_error": "We have no test on magnets, and in our tests on 54 other crystals with direct gaps over 1.2 eV, it missed the refractive index measured below the gap by 3% on average."}, "notes": ["Spin–orbit coupling, which is left out, splits a partly filled f shell, and may change the gap and this spectrum markedly.", "The onsets share the error of HSE06's gap. We have no test on such magnets, and in our tests on four magnetic dioxides of actinides HSE06 missed the measured gap by 0.3 eV on average.", "The remaining notes are on the crystal's structure and ground state.", "A partly filled 5f shell has several states in r²SCAN, and a calculation can end in one that is up to 0.1 eV per atom above the lowest, with another gap and another ranking of the magnetic orders.", "r²SCAN puts the filled 5f levels of plutonium too high and the empty ones too low, so the real gap may be much wider than r²SCAN's.", "With spin–orbit coupling a gap in r²SCAN+rVV10 is usually too narrow, so it needn't be nearer the real one than the gap without.", "r²SCAN+rVV10 can choose the wrong magnetic order, or give one to a crystal that really has none."], "caution": "Some of these results are doubtful; see the notes after them.", "values": {"refractive_index_at_long_wavelengths": 2.34, "electronic_permittivity": 5.49, "refractive_index_at_589_nm": 2.68, "refractive_index_at_589_nm_by_polarisation": {"at 13° from c": 2.53, "at 33° from a": 2.69, "along b": 2.84}, "birefringence_at_long_wavelengths": 0.251, "birefringence_at_589_nm": 0.315, "abbe_number": null, "onset_of_direct_absorption_at_1_per_μm_eV": 1.7, "onset_above_band_gap_eV": 0.24, "onset_of_direct_absorption_at_10_per_μm_eV": 2.14, "direct_absorption_at_589_nm_per_μm": 8.4, "efficiency_of_an_ideal_solar_cell_0.5_μm_thick_by_direct_absorption_percent": 23.8}, "structure": {"cell": {"a": 15.191, "b": 4.217, "c": 7.668, "beta": 110.2}, "sites": [["K", "4i", 0.1381, 0, 0.5618], ["Li", "4i", 0.3165, 0, 0.007], ["Pu", "2a", 0, 0, 0], ["Se", "4i", 0.1971, 0, 0.1795], ["Se", "4i", 0.4837, 0, 0.2369]], "relaxed_in": "r²SCAN+rVV10", "starting_structure": "a calculated one from the Alexandria database"}, "ground_state": {"method": "r²SCAN+rVV10", "program": "dft", "energy_above_hull_meV_per_atom": 2, "magnetic_order": "antiferromagnetic"}, "notes_on_the_results": {"notes": ["Every transition is moved up by 0.95 eV, which makes the least direct gap 1.70 eV, as in HSE06. The band gap in HSE06 is 1.46 eV, and without phonons nothing is absorbed between the two.", "The transition across r²SCAN+rVV10's least direct gap is forbidden or nearly so: its Kane energy 2|p|²/m is under 0.01 eV. No transition at that point up to 3.0 eV higher has a mean Kane energy of 1 eV.", "Some polarisation reaches 1 per μm at 1.70 eV, and at 1.98 eV all of them do, a spread of 0.27 eV. The first polarisation lies along b and the last at 6° from a, 90° apart.", "Up to 9 eV, the mean ε₂, smoothed by 0.1 eV, has peaks of 3.5 at 2.7 eV, 4.2 at 5.2 eV and 6.4 at 7.8 eV.", "Light of 589 nm lies above the direct gap, so the index there is the real part of a complex one, which we haven't tested and which can change fast with the wavelength. The mean index doesn't rise from 656 nm to 486, where it is 2.66 and 2.56, so it has no Abbe number.", "Sunlight (AM1.5G) offers 30.3 mA/cm² above the band gap of 1.46 eV, of which a film 500 nm thick on a mirror, with no reflection at its front, absorbs 22.3 by direct transitions. With only the radiative loss of a perfect absorber with that gap, a film's efficiency would be 23.8%. That is as uncertain as the absorption near the edge.", "The shift exceeds the gap that it corrects, so the strength of the absorption near the edge is uncertain. Where that absorption is strong, the index is uncertain too, even at long wavelengths. In a magnet one shift for all transitions is crude, and those within an ion's own shell, which colour many such crystals, are missing. With Pu, spin–orbit coupling could lower the edge by anything from almost nothing to about 1.2 eV, and no value from this spectrum is corrected for that. If p, d or f levels of Pu form a band edge, spin–orbit coupling mixes them, which can brighten a weak or forbidden transition, though not one that parity forbids, and can shrink the spread between polarisations. r²SCAN+rVV10 misplaces the f levels of Pu, so the transitions from or to them are unreliable.", "The remaining notes are on the crystal's structure and ground state.", "The ground state's moments on plutonium are the spins alone, without the orbital moments that spin–orbit coupling brings. The real moments on plutonium, and their order, may be quite different, or they may vanish."]}, "run_times": {"this_property": ["HSE06 single point with band energies (18 atoms, 25 k-points, bands at 8 k-points, spin-polarised): 29 min on 16 vCPUs (Intel Xeon).", "HSE06 single point with band energies (18 atoms, 25 k-points, bands at 8 k-points, spin-polarised): 34 min on 32 vCPUs (Intel Xeon).", "PBEsol+U single point, 2 runs (18 atoms, 12 k-points, spin-polarised): 27 s to 1.9 min each on 4 vCPUs (Intel Xeon).", "PBEsol+U search for the lowest filling of the orbitals (18 atoms, 12 k-points, spin-polarised, light settings): 10 min on 4 vCPUs (Intel Xeon).", "r²SCAN+rVV10 single point with independent-particle optics, 2 runs (18 atoms, 108 k-points, spin-polarised): 1.7 min (1 k-point for the optics, 52 empty bands) and 32 min (108 empty bands, k·p interpolation between the k-points) on 16 vCPUs.", "Together these used 36 vCPU-hours."]}}